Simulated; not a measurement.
{"formula": "HgIn2Se4", "space_group": "I-4", "property": "a U for most anions' p and metals' d shells, and the gap", "method": {"name": "ACBN0, starting from the crystal as relaxed in r²SCAN+rVV10", "program": "Octopus 16.4; Quantum ESPRESSO 7.5", "run_in": "PBEsol+U by ACBN0", "as_run": ["Octopus calculated a U, less its J, for each shell below, from its own orbitals and occupations by ACBN0, self-consistently in PBEsol, without spin or spin–orbit coupling and with no atom moved."], "by_quantity": ["band gap: PBEsol with ACBN0's U's"], "in_general": "ACBN0 gives most anions' p shells and most metals' filled or filling d shells a U, from their Hartree–Fock energy, self-consistently in PBEsol without spin–orbit coupling. Its orbitals aren't orthogonalised, which can change gaps by 1 eV. A magnet starts from its ground state's order, and its orbitals' states aren't searched. On 67 crystals, four magnetic, our tests missed measured gaps by 0.5 eV on average, and by up to 2.4. Octopus calculates the U's and the bands, and Quantum ESPRESSO checks the gap with the same U's. Our own scripts read the gaps from them."}, "notes": ["Octopus calculated a U, less its J, for each shell below, from its own orbitals and occupations by ACBN0, self-consistently in PBEsol, without spin or spin–orbit coupling and with no atom moved.", "The band edges were sought on the k-mesh, and at the ground state's own edges and nearest valleys."], "values": {"band_gap_by_ACBN0_in_eV": 1.27, "mean_U_of_the_most_electronegative_anion's_p_shell_by_ACBN0_in_eV": 4.2}, "structure": {"cell": {"a": 5.877, "c": 11.575}, "sites": [["Hg", "2a", 0, 0, 0], ["In", "2b", 0, 0, 0.5], ["In", "2c", 0, 0.5, 0.25], ["Se", "8g", 0.2217, 0.2674, 0.639]], "relaxed_in": "r²SCAN+rVV10", "starting_structure": "a measured one from the Crystallography Open Database"}, "notes_on_the_results": {"notes": ["Hubbard U: Hg 5d 7.28, In1 4d 16.01, In2 4d 15.99 and Se 4p 4.15 eV. No other shell gets one. A state counts towards a U by its share on that shell, so the U is smaller, often by half, where the shell's band mixes with another.", "Band gap: those U's give 1.27 eV (Quantum ESPRESSO, which checks it, gives 1.29 eV). It is direct. In plain PBEsol, on the same structure, the gap is 0.55 eV."]}, "run_times": {"this_calculation": ["Octopus, PBEsol ACBN0 self-consistent DFT+U ground state with a second run without U (7 atoms, 32 k-points, 42×36×42 real-space grid): 16 min on 16 vCPUs (AMD EPYC)."]}}